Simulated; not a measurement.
{"what": "Decomposition of PtCl2(CO)2 in the gas", "formula": "PtC2O2Cl2", "about": "The first step by which one uncharged molecule falls into two, in the gas, which competes with atomic layer deposition. Routes of several steps, chains of radicals, reactions between molecules and those on surfaces weren't searched, and any of them can be far faster. The molecule is a precursor, a co-reactant or a possible by-product of a cycle that deposits a conductor, and may never have been made. Formulas show which atoms are joined, and no multiple bonds.", "method": {"program": "The DFT code, in Gaussian basis sets, with all electrons and scalar relativity (X2C), but for the values that are marked as in plane waves.", "search": "The learned potential OrbMol-v2 searched each species' shapes, conformers and spins. It also ranked the breaking of every bond outside a ring, and the usual eliminations, in which an atom or group moves through a ring of up to six to another that then leaves. It sought the saddles of up to six with low products. DFT followed the loss of each ligand from a metal, and what the potential found likeliest of the rest. Retro-ene steps, those that break two bonds of a ring, and most within one alkyl group weren't searched.", "structures": "The lowest few forms of each low spin, and the saddles, were relaxed in PBE0-D3(BJ), which also gave the harmonic vibrations. That used x2c-TZVPPall on C and H, and the energies' basis on other atoms.", "energies": "Single points on those structures, each with a search for lower electronic states, in x2c-TZVPPall (quadruple zeta from K on) with added diffuse functions, and with no counterpoise correction. Open shells are unrestricted, and so is a singlet where that lowers it. Each species has the spin that is lowest in ωB97M-V, which is the main method, and a saddle has the molecule's. ωB97M(2) is a double hybrid, which can fail badly for a partly filled d shell.", "CCSD(T)": "On restricted Hartree–Fock orbitals, in x2c-TZVPPall, plus MP2's change on going to x2c-QZVPPall with added diffuse functions. Hf to Hg instead have cc-pwCVTZ-PP and cc-pwCVQZ-PP, with core potentials. The valence is correlated, with any shells just under it. It isn't extrapolated to a complete basis.", "plane_waves": "Four functionals that are used on metals' surfaces are shown for comparison, and enter no rate. They are PAW single points on the same structures and spins, with 10 Å or more between periodic images, and cutoffs centred on 510 or 570 eV. RPBE has no dispersion, and optB88-vdW is close kin to rev-vdW-DF2, so their agreement shows little.", "thermal_terms": "An ideal gas of rigid rotors with unscaled harmonic vibrations, in one conformer. The entropy of modes under about 100 cm⁻¹ is damped by Grimme's formula. All the methods share these terms, and the spin–orbit shift.", "charges_and_bond_orders": "Intrinsic charges come from the DFT code's own form of intrinsic atomic orbitals, and bond orders are Wiberg–Mayer indices in similar orbitals.", "rates": "A channel with a saddle has transition-state theory's rate, with no tunnelling. One without is a rough ceiling, as no path was calculated: the equilibrium constant, times the rate at which its products would rejoin at every collision of hard spheres 5 Å across. That ceiling and kT/h cap every channel. A barrier to rejoining, a change of spin or the need to line up can make the real rate lower by powers of ten. Each is then slowed to 100 Pa of N2 by Lindemann and Hinshelwood's formula, with strong collisions and harmonic states. They're forward rates alone, and an error of 10 kJ/mol changes one 8-fold at 300 °C. The shared entropies' error can be tenfold too, and isn't in the spread."}, "check_against_measurements": "On 25 measured binding enthalpies of neutral ligands (mostly CO on transition metals, and amines and ethers on group 13), ωB97M-V is off by a mean of 13 kJ/mol (12%), and misses the marks that were set beforehand. On 30 measured transition metals' bond enthalpies (nearly all to F, Cl or methyl, and none of them to Zr or Hf), ωB97M-V is off by a mean of 18 kJ/mol (4.8%), and passes the marks that were set beforehand. Those had too few cases like this molecule's fastest channel to check it. Against 5 measured rates of silanes' and aluminium alkyls' eliminations at high pressure, the rates were off by a mean factor of 18.1 in ωB97M-V, 19.8 in PBE0-D3(BJ) and 86.0 in r²SCAN-D4. As free-energy barriers, in ωB97M-V, 8 differences between them of over 0.2 eV (0.68 on average) were 29% off, and 100% had the right sign. So ωB97M-V missed our pass mark (tenfold, with differences under 50% off and 85% right in sign). No transition metal's rate was checked, nor the slowing at low pressure.", "searched": {"starts_of_the_molecule": 26, "channels_ranked_by_the_learned_potential": 5, "saddles_sought": 0, "saddles_that_it_found": 0}, "channels": [{"reaction": "PtCl2(CO)2 → PtCl2(CO) + CO", "how": "a ligand leaves the metal", "products_less_the_molecule": {"enthalpy_at_298_K_kJ_per_mol": {"ωB97M-V": 163.7, "PBE0-D3(BJ)": 181.2, "r²SCAN-D4": 188.5, "ωB97M(2)": 176.4, "CCSD(T)": 168.6}, "agreement": "They agree on its sign, and span 25 kJ/mol, or 15% of ωB97M-V's.", "the_same_in_plane_waves": {"rev-vdW-DF2": 175.4, "r²SCAN+rVV10": 188.6, "optB88-vdW": 171.6, "RPBE": 145.6}, "spin–orbit_shift_within_those_kJ_per_mol (self-consistent two-component PBE0's)": -0.9, "PBE0-D3(BJ)_entropy_at_298_K_and_1_bar_J_per_mol_K": 159}, "ceiling_on_the_forward_rate_at_300_°C": {"log10_per_s_in_100_Pa_of_N2": {"ωB97M-V": 0.8, "PBE0-D3(BJ)": -0.3, "r²SCAN-D4": -0.8, "ωB97M(2)": 0.0, "CCSD(T)": 0.5}, "in_ωB97M-V": {"at_high_pressure": {"log10_per_s": 3.3, "Arrhenius_energy_kJ_per_mol": 161, "log10_of_the_prefactor_per_s": 17.9}, "log10_of_the_share_of_10_Pa_of_this_reactant_that_this_step_alone_would_split_at_equilibrium": -1.3}}}, {"reaction": "PtCl2(CO)2 → PtCl(CO)2 + Cl", "how": "a ligand leaves the metal", "products_less_the_molecule": {"enthalpy_at_298_K_kJ_per_mol": {"ωB97M-V": 324.9, "PBE0-D3(BJ)": 323.1, "r²SCAN-D4": 325.7, "ωB97M(2)": 331.6, "CCSD(T)": 323.3}, "agreement": "They agree on its sign, and span 9 kJ/mol, or 3% of ωB97M-V's.", "the_same_in_plane_waves": {"rev-vdW-DF2": 324.4, "r²SCAN+rVV10": 328.1, "optB88-vdW": 319.1, "RPBE": 289.0}, "spin–orbit_shift_within_those_kJ_per_mol (self-consistent two-component PBE0's)": -4.6, "PBE0-D3(BJ)_entropy_at_298_K_and_1_bar_J_per_mol_K": 155}, "ceiling_on_the_forward_rate_at_300_°C": {"log10_per_s_in_100_Pa_of_N2": {"ωB97M-V": -11.7, "PBE0-D3(BJ)": -11.6, "r²SCAN-D4": -11.8, "ωB97M(2)": -12.3, "CCSD(T)": -11.6}, "in_ωB97M-V": {"at_high_pressure": {"log10_per_s": -11.7, "Arrhenius_energy_kJ_per_mol": 323, "log10_of_the_prefactor_per_s": 17.7}, "log10_of_the_share_of_10_Pa_of_this_reactant_that_this_step_alone_would_split_at_equilibrium": -8.7}}}], "these_channels_together": {"conditions": "10 Pa of the vapour in 100 Pa of N2. In ωB97M-V at 300 °C the fastest is PtCl2(CO)2 → PtCl2(CO) + CO, which has only a ceiling. It's for single molecules, with no oligomer counted.", "fastest_of_them_at_300_°C": "the same in every method", "log10_of_the_ceiling_on_the_forward_rate_per_s": {"100 °C": {"ωB97M-V": -5.8, "PBE0-D3(BJ)": -7.8, "r²SCAN-D4": -8.7, "ωB97M(2)": -7.2, "CCSD(T)": -6.3}, "200 °C": {"ωB97M-V": -1.7, "PBE0-D3(BJ)": -3.2, "r²SCAN-D4": -3.8, "ωB97M(2)": -2.8, "CCSD(T)": -2.1}, "300 °C": {"ωB97M-V": 0.8, "PBE0-D3(BJ)": -0.3, "r²SCAN-D4": -0.8, "ωB97M(2)": 0.0, "CCSD(T)": 0.5}, "400 °C": {"ωB97M-V": 2.4, "PBE0-D3(BJ)": 1.5, "r²SCAN-D4": 1.1, "ωB97M(2)": 1.8, "CCSD(T)": 2.2}}, "spread_across_methods_in_powers_of_ten": {"100 °C": 2.9, "200 °C": 2.1, "300 °C": 1.6, "400 °C": 1.3}, "°C_at_which_the_ceiling_on_the_forward_rate_reaches_0.01_per_s": {"ωB97M-V": 190, "PBE0-D3(BJ)": 235, "r²SCAN-D4": 255, "ωB97M(2)": 225, "CCSD(T)": 205}, "°C_at_which_PtCl2(CO)2 → PtCl2(CO) + CO_alone_would_split_1%_of_10_Pa_of_its_reactant_at_equilibrium": {"ωB97M-V": 250, "PBE0-D3(BJ)": 305, "r²SCAN-D4": 330, "ωB97M(2)": 290, "CCSD(T)": 265}}, "species": [{"species": "PtCl2(CO)2", "spin_in_ωB97M-V": "singlet", "spins_relaxed_in_DFT": ["singlet", "triplet"], "in_PBE0-D3(BJ)": {"ligands": [{"ligand": "CO", "count": 2, "distances_Å": {"Pt–C": [1.88]}, "summed_bond_order": 0.8, "intrinsic_charge_e": 0.06}, {"ligand": "Cl", "count": 2, "distances_Å": {"Pt–Cl": [2.279]}, "summed_bond_order": 0.5, "intrinsic_charge_e": -0.46}], "centre's_charge_e": {"intrinsic": 0.8, "Bader": 0.75}, "dipole_moment_D": 4.72, "highest_filled_level_eV": -8.23, "orbital_gap_eV": 5.35, "zero_point_energy_kJ_per_mol": 52.3, "entropy_at_298_K_J_per_mol_K": 390, "atoms_Å": "Pt 0.000 0.000 0.000; C -1.052 -1.413 -0.656; O -1.691 -2.262 -1.031; C 0.846 0.466 -1.613; O 1.364 0.758 -2.570; Cl 1.221 1.695 0.912; Cl -0.957 -0.473 2.014"}}, {"species": "PtCl2(CO)", "spin_in_ωB97M-V": "singlet", "spins_relaxed_in_DFT": ["singlet", "triplet"], "in_PBE0-D3(BJ)": {"ligands": [{"ligand": "CO", "count": 1, "distances_Å": {"Pt–C": [1.771]}, "summed_bond_order": 1.24, "intrinsic_charge_e": 0.15}, {"ligand": "Cl", "count": 2, "distances_Å": {"Pt–Cl": [2.24]}, "summed_bond_order": 0.58, "intrinsic_charge_e": -0.45}], "centre's_charge_e": {"intrinsic": 0.75, "Bader": 0.68}, "atoms_Å": "Pt 0.000 0.000 0.000; C 0.664 -1.481 -0.708; O 1.089 -2.428 -1.161; Cl -2.158 -0.265 -0.538; Cl 1.879 0.887 0.836"}}, {"species": "CO", "spin_in_ωB97M-V": "singlet", "in_PBE0-D3(BJ)": {"bond_lengths_Å": {"C–O": [1.12]}, "atoms_Å": "C 0.000 0.000 0.000; O -1.112 0.001 -0.160"}}, {"species": "PtCl(CO)2", "spin_in_ωB97M-V": "doublet", "spins_relaxed_in_DFT": ["doublet"], "in_PBE0-D3(BJ)": {"ligands": [{"ligand": "CO", "count": 1, "distances_Å": {"Pt–C": [1.876]}, "summed_bond_order": 0.91, "intrinsic_charge_e": -0.09}, {"ligand": "CO", "count": 1, "distances_Å": {"Pt–C": [1.902]}, "summed_bond_order": 0.86, "intrinsic_charge_e": -0.05}, {"ligand": "Cl", "count": 1, "distances_Å": {"Pt–Cl": [2.254]}, "summed_bond_order": 0.55, "intrinsic_charge_e": -0.51}], "centre's_charge_e": {"intrinsic": 0.65, "Bader": 0.51}, "atoms_Å": "Pt 0.000 0.000 0.000; C -1.547 -0.859 0.621; O -2.462 -1.370 1.058; C 0.799 0.368 1.686; O 1.140 0.510 2.756; Cl 1.329 0.777 -1.647"}}, {"species": "Cl", "spin_in_ωB97M-V": "doublet"}], "relaxed_again_in_plane_waves": {"method": "From the same search, relaxed in rev-vdW-DF2 with the spin held, and with vibrations by finite differences. Its entropy is harmonic, at 1 bar, with softer modes raised to 50 cm⁻¹.", "species": [{"species": "PtCl2(CO)2", "in_rev-vdW-DF2": {"spin": "singlet", "entropy_at_298_K_J_per_mol_K": 401, "wavenumbers_cm⁻¹_(imaginary_as_negative)": "74 90 94 95 148 341 366 450 452 463 486 488 534 2077 2122"}}]}, "run_times": ["search over shapes, conformers and spins, with the learned potential OrbMol-v2, 4 runs (2 to 7 atoms): 9 to 59 s each on 4 vCPUs (AMD EPYC, Intel Xeon).", "rev-vdW-DF2 relaxations and vibrations in plane waves, in the DFT code (7 atoms): 3,615 s on 8 vCPUs (AMD EPYC).", "single points in four functionals in plane waves, in the DFT code, 6 runs (1 to 7 atoms): 57 to 276 s each on 8 vCPUs (AMD EPYC).", "PBE0-D3(BJ) relaxations and vibrations, in the DFT code, 5 runs (1 to 7 atoms): 5 to 2,730 s each on 4 vCPUs (AMD EPYC).", "single points in four functionals, with PBE0's charges and bond orders, in the DFT code, 5 runs (1 to 7 atoms): 4 to 218 s each on 4 vCPUs (AMD EPYC).", "survey of the ways to fall apart, with the learned potential OrbMol-v2 (7 atoms): 42 s on 4 vCPUs (AMD EPYC).", "PBE0 single points without and with spin–orbit coupling, in the DFT code, 5 runs (2 to 7 atoms): 3 to 42 s each on 4 vCPUs (AMD EPYC).", "CCSD(T) in a triple-zeta basis, and MP2 in a quadruple-zeta one, in the DFT code, 3 runs (5 to 7 atoms): 50 to 370 s each on 16 vCPUs (AMD EPYC).", "CCSD(T) in a triple-zeta basis, and MP2 in a quadruple-zeta one, in the DFT code, 2 runs (1 to 2 atoms): 3 to 4 s each on 4 vCPUs (AMD EPYC)."]}